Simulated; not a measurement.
{"formula": "Sr4Ga2Si5", "space_group": "P2/m", "property": "plasma frequency and Fermi velocity", "method": {"name": "r²SCAN", "program": "The DFT code and BoltzTraP2 26.3.1", "known_error": "In our tests on 28 metals, its plasma frequencies missed the measured ones by 13% in the median and were mostly too high, most of all in the magnets Fe and FeSn, at 1.7 and 2.6 times the measured."}, "notes": ["BoltzTraP2 interpolated the bands from 1533 irreducible k-points. The sums over the Fermi surface are at 300 K, without spin–orbit coupling. The plasma frequency is Drude's, unscreened. All electrons are taken to have one mean free path λ, which isn't calculated. Correlations that make electrons heavier are left out."], "values": {"plasma_frequency_eV": 3.14, "rms_fermi_velocity_1e5_m_per_s": 5.42, "resistivity_times_mean_free_path_1e-16_ohm_m2": 29.2, "lowest_plasma_frequency_eV": 2.88, "highest_plasma_frequency_eV": 3.46, "resistivity_times_mean_free_path_along_best_axis_1e-16_ohm_m2": 26.1, "resistivity_times_mean_free_path_along_worst_axis_1e-16_ohm_m2": 34.2}, "structure": {"cell": {"a": 7.226, "b": 4.707, "c": 8.081, "beta": 94}, "sites": [["Sr", "2m", 0.2257, 0, 0.352], ["Sr", "2m", 0.2656, 0, 0.8675], ["Ga", "2n", 0.4196, 0.5, 0.6254], ["Si", "1b", 0, 0.5, 0], ["Si", "2n", 0.0851, 0.5, 0.6338], ["Si", "2n", 0.3986, 0.5, 0.1098]], "relaxed_in": "r²SCAN", "starting_structure": "a calculated one from the Alexandria database"}, "ground_state": {"method": "r²SCAN", "program": "dft", "energy_above_hull_meV_per_atom": 114, "magnetic_order": "none"}, "notes_on_the_results": {"notes": ["The plasma frequency is 3.46 eV at 13° from [101], 3.05 at 20° from [10−1] and 2.88 along b, with a root mean square of 3.14. On their own k-mesh, these sums have 0.32 states per eV and atom at the Fermi level.", "The resistivity times λ is 26.1 × 10⁻¹⁶ Ω m² at 11° from [101], 28.5 along b and 34.2 at 17° from [10−1], with a harmonic mean of 29.2."]}, "run_times": {"this_property": ["r²SCAN single point with band energies, 7 runs (11 atoms, 180 k-points): from 7 s (bands at 204 k-points) to 90 s (bands at 1,533 k-points) on 16 vCPUs, summing to 2.9 min.", "BoltzTraP2, band interpolation and Boltzmann transport, 4 runs (11 atoms, 5 bands): from 4 s (204 irreducible k-points) to 14 s (1,533 irreducible k-points) on 4 vCPUs (AMD EPYC), summing to 29 s.", "Together these used 49 vCPU-minutes."]}}